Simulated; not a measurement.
{"formula": "CsPbMoF6", "space_group": "Imma", "property": "magnetic ground state among collinear orders", "method": {"name": "r²SCAN+U (U = 2.7 eV on Mo)", "program": "dft", "known_error": "On oxides and halides with a U in our tests, it told rightly whether a magnet has a net moment or is an antiferromagnet in 158 of 184, missed measured ordered moments by 0.3 μB on average, and gave an order to 10 of 11 that really have none. Its competing phases and elements may have used any of our builds. Put on one zero, their energies agreed within 0.13 meV per atom in nine of ten, but about one magnetic run in fifty ended in another state."}, "notes": ["The moments are spins alone, and a site's is that within a sphere whose radius is about 0.4 of its atom's shortest bond. That holds only a third to three quarters of a 4d or 5d ion's spin.", "A label such as F1 counts that element's sites, in the structure's order.", "The values with spin–orbit coupling rest on a further run, with no atom moved and the spins started along c. All the others leave it out.", "The gap in r²SCAN+U may be too narrow, but a U on Mo or W can also open a gap in a crystal that is really a metal."], "caution": "Some of these results are doubtful; see the notes after them.", "values": {"magnetic_order": "ferromagnetic", "kind_of_order_is_decided_in_this_method": false, "net_moment_μB_per_formula_unit": 3.0, "magnetisation_T": 0.2, "site_moments_μB": {"Mo": 1.72, "F1": 0.04, "F3": 0.03}, "with_spin_orbit": {"sizes_of_spin_moments_μB": {"Mo": 1.72}, "net_spin_moment_μB_per_formula_unit": 3.0}, "without_it_on_the_same_k_points": {"sizes_of_spin_moments_μB": {"Mo": 1.72}, "net_spin_moment_μB_per_formula_unit": 3.0}, "list_of_orders": [{"order": "spins opposed in none of the Mo–Mo pairs at 3.88 Å and all at 6.81 Å", "energy_meV_per_magnetic_atom": -0.2}, {"order": "spins opposed in none of the Mo–Mo pairs at 3.88 Å and half at 6.81 Å", "energy_meV_per_magnetic_atom": -0.1}, {"order": "parallel spins", "energy_meV_per_magnetic_atom": 0}, {"order": "spins opposed in half of the Mo–Mo pairs at 3.88 Å and half at 6.81 Å", "energy_meV_per_magnetic_atom": 0.7}, {"order": "spins opposed in all of the Mo–Mo pairs at 3.88 Å and none at 6.81 Å", "energy_meV_per_magnetic_atom": 1.3}]}, "structure": {"cell": {"a": 7.768, "b": 8.198, "c": 10.881}, "sites": [["Cs", "4e", 0, 0.25, 0.5991], ["Pb", "4a", 0, 0, 0], ["Mo", "4c", 0.25, 0.25, 0.25], ["F", "4e", 0, 0.25, 0.1821], ["F", "4e", 0, 0.25, 0.8852], ["F", "16j", 0.2232, 0.074, 0.3823]], "relaxed_in": "r²SCAN+U (U = 2.7 eV on Mo)", "starting_structure": "a calculated one from the Alexandria database"}, "ground_state": {"method": "r²SCAN+U", "program": "dft", "energy_above_hull_meV_per_atom": 19}, "notes_on_the_results": {"notes": ["By their coarse meshes of k-points, the list's energies can be several meV off.", "The magnetic order is undecided, since the lowest states are too close to rank with confidence. One of them has opposed spins and no net moment, and the values are for another.", "No state is clearly lower than this one, of those found from eight collinear starts. The list's distances and energies, per Mo, are from rougher runs with fewer k-points, on the structure relaxed from parallel spins. With the full k-points, and relaxed only where that promised a gain, the best other state lies 0.2 meV per Mo lower. That is so slight that parallel spins are shown by convention. The gap depends on the order: in r²SCAN+U and on the same k-points, another state, with opposed spins and no net moment, has a gap that is 0.14 eV wider. In the rougher runs, an opposed order at +1.6 meV per Mo has a gap in r²SCAN+U that is 0.25 eV wider than parallel spins'. The list leaves out further states, from +1.4 up."]}}